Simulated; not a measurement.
{"formula": "Ti6WZn5", "space_group": "Cmmm", "property": "electric field gradients and quadrupole couplings", "method": {"name": "r²SCAN", "program": "dft", "known_error": "In our tests on 74 crystals, none a known magnet or with a U, 83 quadrupole couplings lay typically 10% from the measured ones, but small ones can be far off, and in four salts with nearly degenerate d orbitals Fe's Mössbauer splittings were mostly 1.6 to 3 times too large."}, "notes": ["The gradients are for atoms at rest. Vzz is the tensor's principal value of largest size. A coupling is the size of eQVzz/h, for the isotope's tabulated quadrupole moment Q (Stone, IAEA, INDC(NDS)-0833, 2021). A site's number counts its element's sites in the structure's order.", "Spin–orbit coupling is left out, which can move the gradients at and beside W. In our tests it moved some heavy elements' by next to nothing, and Bi's in Bi₂Se₃ by over half.", "We haven't compared a gradient at W with measurement, so the known error doesn't cover it.", "The gradients are those of the magnetic state, whose order, uneven filling of the orbitals or slight distortion can give a site a gradient or an asymmetry that the structure's symmetry forbids. Where it makes a site's atoms differ, the largest is given. An NQR line leaves out the hyperfine field of that order, which would split it."], "caution": "Some of these results are doubtful; see the notes after them.", "values": {"sites": {"Ti1": {"Vzz_1e21_V_per_m2": -2.53, "asymmetry": 0.82, "isotope": "49Ti", "quadrupole_coupling_size_MHz": 15.1, "highest_NQR_line_MHz": 3.0}, "Ti2": {"Vzz_1e21_V_per_m2": -2.09, "asymmetry": 0.03, "isotope": "49Ti", "quadrupole_coupling_size_MHz": 12.5, "highest_NQR_line_MHz": 2.68}, "W": {"Vzz_1e21_V_per_m2": 3.8, "asymmetry": 0.39}, "Zn1": {"Vzz_1e21_V_per_m2": -2.19, "asymmetry": 0.57, "Vzz_axis": "along c", "isotope": "67Zn", "quadrupole_coupling_size_MHz": 6.47, "highest_NQR_line_MHz": 1.84}, "Zn2": {"Vzz_1e21_V_per_m2": 1.24, "asymmetry": 0.46, "Vzz_axis": "along c", "isotope": "67Zn", "quadrupole_coupling_size_MHz": 3.66, "highest_NQR_line_MHz": 1.06}, "Zn3": {"Vzz_1e21_V_per_m2": -0.2, "asymmetry": 0.34, "Vzz_axis": "along a", "isotope": "67Zn", "quadrupole_coupling_size_MHz": 0.576, "highest_NQR_line_MHz": 0.169}}}, "structure": {"cell": {"a": 4.454, "b": 13.332, "c": 6.23}, "sites": [["Ti", "4k", 0, 0, 0.2496], ["Ti", "8n", 0, 0.3346, 0.2465], ["W", "2b", 0.5, 0, 0], ["Zn", "2c", 0.5, 0, 0.5], ["Zn", "4i", 0, 0.1624, 0], ["Zn", "4j", 0, 0.1684, 0.5]], "relaxed_in": "r²SCAN", "starting_structure": "a calculated one from the Alexandria database"}, "ground_state": {"method": "r²SCAN", "program": "dft", "energy_above_hull_meV_per_atom": 20, "magnetic_order": "antiferromagnetic", "kind_of_order_is_decided_in_this_method": false}, "notes_on_the_results": {"notes": ["At Ti1, Ti2 and W, a coarser mesh of k-points may change the gradient by up to a quarter, or by 0.04 × 10²¹ V/m² where it is small.", "Where the asymmetry is near 1, Vzz's sign and axis say little.", "The remaining notes are on the crystal's structure and ground state.", "The magnetic order is undecided, since the lowest states are too close to rank with confidence. DFT often gives a metal weak moments that the real one lacks, so this one's may not be real."]}, "run_times": {"this_property": ["r²SCAN single point with electric field gradients, 2 runs (24 atoms, spin-polarised): 70 s (252 k-points) and 1.9 min (528 k-points) on 16 vCPUs (AMD EPYC)."]}}